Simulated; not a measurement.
{"formula": "Ru2CrAl", "space_group": "Fm-3m", "property": "relaxed structure and formation energy", "method": {"name": "r²SCAN", "program": "dft", "known_error": "On magnetic metals in our tests, it missed measured formation enthalpies by 0.08 eV per atom and volumes by 2% on average. Its competing phases and elements may have used any of our builds. Put on one zero, their energies agreed within 0.13 meV per atom in nine of ten, but about one magnetic run in fifty ended in another state."}, "notes": ["A learned potential took the relaxation's first steps, and DFT finished it. No distortion of lower symmetry was looked for, except any that an order of spins or orbitals brings, so the crystal may be unstable against one.", "The hull is built from a list of measured and predicted phases of these elements, in the same method. Most of those were relaxed by a learned potential and then loosely by DFT, which in a few left the potential's cell as it was.", "In our tests the cohesive energies of 22 transition metals missed by 0.4 eV per atom on average, and a compound carries its elements' errors in proportion.", "The states at the Fermi level are averaged over about 0.1 eV.", "The formation energy is relative to hcp Ru, antiferromagnetic bcc Cr and fcc Al.", "The relaxed crystal is itself among the listed phases, one from the Materials Project.", "r²SCAN puts the magnetic metals Cr, Fe and Co too low in energy beside many of their compounds, so one that has been made can seem unstable, most of all where that element is among its competing phases. In our tests, the formation energies of CoSb, Co₂P, Zr₂Co, HfCo₂, FeGe, FeSi and Cr₃Si lay about 0.1 to 0.2 eV per atom above measured ones, but those of Pt's alloys with Cr or Fe (CrPt₃, FePt, FePt₃ and Fe₃Pt) lay about as far below.", "r²SCAN can give a metal moments that are too large, or that the real one lacks, and can choose the wrong order."], "caution": "Some of these results are doubtful; see the notes after them.", "values": {"formation_energy_eV_per_atom": -0.368, "energy_above_hull_meV_per_atom": 6, "cohesive_energy_eV_per_atom": 5.29, "band_gap_eV": 0.0, "states_at_fermi_level_per_eV_per_atom": 0.72, "unenhanced_sommerfeld_coefficient_mJ_per_K2_per_mol_of_atoms": 1.7, "density_g_per_cm3": 8.92, "volume_Å3_per_atom": 13.08, "magnetic_order": "antiferromagnetic", "kind_of_order_is_decided_in_this_method": true, "net_moment_μB_per_formula_unit": 0.0, "dimensions_of_bonding": 3, "is_polar": false, "nearest_neighbours_Å": {"Ru–Al": 2.57, "Ru–Cr": 2.57}, "neighbours": {"Ru": "4 Cr at 2.57 Å, 4 Al at 2.57 Å and 6 Ru at 2.97 Å", "Cr": "8 Ru at 2.57 Å and 6 Al at 2.97 Å", "Al": "8 Ru at 2.57 Å and 6 Cr at 2.97 Å"}, "lowest_mixture_of_other_formulas": [{"formula": "CrRu3Al2", "space_group": "Cmmm", "share_of_atoms": 0.75, "formation_energy_eV_per_atom": -0.496, "structure_is_by_analogy": true}, {"formula": "Cr", "share_of_atoms": 0.125}, {"formula": "Ru", "share_of_atoms": 0.125}], "energy_above_that_mixture_meV_per_atom": 4}, "structure": {"cell": {"a": 5.938}, "sites": [["Ru", "8c", 0.25, 0.25, 0.25], ["Cr", "4a", 0, 0, 0], ["Al", "4b", 0.5, 0.5, 0.5]], "relaxed_in": "r²SCAN", "before_relaxation": {"source": "a calculated one from the Open Quantum Materials Database", "space_group": "Fm-3m", "cell": {"a": 5.968}, "sites": [["Ru", "8c", 0.25, 0.25, 0.25], ["Cr", "4a", 0, 0, 0], ["Al", "4b", 0.5, 0.5, 0.5]]}}, "notes_on_the_results": {"notes": ["The crystal lies 6 meV per atom above another structure of this formula, one from OQMD in space group P4/mmm. That structure has a formation energy of −0.374 eV per atom and 13.1 Å³ per atom, and is listed with 4 atoms in its primitive cell. On its own mesh of k-points, that structure's gap is zero in r²SCAN."]}, "run_times": {"relaxation_and_ground_state": ["The learned potential PET-OMat, first guess at the structure, which DFT may not use (4 atoms): 9 s on 4 vCPUs (AMD EPYC).", "r²SCAN single point, 8 runs: from 4 s (4 atoms, 6×6×6 k-mesh, spin-polarised) to 19 s (8 atoms, 810 k-points, spin-polarised) on 4 vCPUs (AMD EPYC), summing to 75 s.", "r²SCAN single point, 4 runs (spin-polarised): from 8 s (16 atoms, 256 k-points, light settings) to 36 s (16 atoms, 1,024 k-points) on 16 vCPUs (AMD EPYC), summing to 72 s.", "r²SCAN relaxation, 2 runs (4 atoms, 9×9×9 k-mesh, spin-polarised): 9 s (4 steps) and 9 s (7 steps) on 4 vCPUs (AMD EPYC).", "r²SCAN relaxation, 4 runs (spin-polarised): from 8 s (4 atoms, 16×16×16 k-mesh, 4 steps) to 44 s (16 atoms, 1,024 k-points, 4 steps) on 16 vCPUs (AMD EPYC), summing to 73 s.", "r²SCAN single point, 2 runs (4 atoms, spin-polarised, light settings): 6 s (9×9×9 k-mesh) and 11 s (1,024 k-points) on 4 vCPUs (AMD EPYC).", "r²SCAN single point with band energies (16 atoms, 1,024 k-points, bands at 112 k-points, spin-polarised): 44 s on 16 vCPUs (AMD EPYC).", "Together these used 58 vCPU-minutes."]}}